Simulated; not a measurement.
{"formula": "Mg2NiRhSb2", "space_group": "Ibam", "property": "plasma frequency and Fermi velocity", "method": {"name": "r²SCAN", "program": "The DFT code and BoltzTraP2 26.3.1", "known_error": "In our tests on 28 metals, its plasma frequencies missed the measured ones by 13% in the median and were mostly too high, most of all in the magnets Fe and FeSn, at 1.7 and 2.6 times the measured."}, "notes": ["BoltzTraP2 interpolated the bands from 392 irreducible k-points. The sums over the Fermi surface are at 300 K, without spin–orbit coupling. The plasma frequency is Drude's, unscreened. All electrons are taken to have one mean free path λ, which isn't calculated. Correlations that make electrons heavier are left out."], "structure": {"cell": {"a": 6.086, "b": 12.412, "c": 6.004}, "sites": [["Mg", "8j", 0.2443, 0.3607, 0], ["Ni", "4a", 0, 0, 0.25], ["Rh", "4b", 0.5, 0, 0.25], ["Sb", "8j", 0.2349, 0.1272, 0]], "relaxed_in": "r²SCAN", "starting_structure": "a calculated one from the Alexandria database"}, "values": {"plasma_frequency_eV": 3.51, "rms_fermi_velocity_1e5_m_per_s": 4.05, "resistivity_times_mean_free_path_1e-16_ohm_m2": 17.4, "lowest_plasma_frequency_eV": 3.07, "highest_plasma_frequency_eV": 4.15, "resistivity_times_mean_free_path_along_best_axis_1e-16_ohm_m2": 12.2, "resistivity_times_mean_free_path_along_worst_axis_1e-16_ohm_m2": 22.6}, "ground_state": {"method": "r²SCAN", "program": "dft", "energy_above_hull_meV_per_atom": 56, "magnetic_order": "none"}, "notes_on_the_results": {"notes": ["The plasma frequency is 4.15 eV along a, 3.19 along c and 3.07 along b, with a root mean square of 3.51. On their own k-mesh, these sums have 0.54 states per eV and atom at the Fermi level.", "The resistivity times λ is 12.2 × 10⁻¹⁶ Ω m² along a, 21.5 along b and 22.6 along c, with a harmonic mean of 17.4."]}, "run_times": {"this_property": ["r²SCAN single point with band energies, 5 runs (12 atoms, 200 k-points): from 10 s (bands at 65 k-points) to 27 s (bands at 320 k-points) on 16 vCPUs, summing to 96 s.", "BoltzTraP2, band interpolation and Boltzmann transport, 3 runs (12 atoms): from 4 s (6 bands, 65 irreducible k-points) to 5 s (7 bands, 166 irreducible k-points) on 4 vCPUs, summing to 13 s.", "Together these used 26 vCPU-minutes."]}}